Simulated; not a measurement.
{"formula": "Cu2MgSiTeSe3", "space_group": "Cm", "property": "point defect", "of": {"defect": "F on Se's site", "site": ["Se", "2a", 0.885, 0, 0.7397]}, "method": {"name": "HSE06 supercell at one k-point, with the atoms held where r²SCAN left them after a search in PBEsol, and corrected for its size", "program": "VASP 6.6.1, with our DFT code for the band gap and the permittivities, and pydefect 0.10.1 for the correction"}, "notes": ["Charges from +1 to −1 were calculated, in a supercell of 48 atoms whose images lie 10.7 Å apart. There, at one mean-value k-point, away from Γ, VASP relaxed twelve defect structures with PBEsol, and then, with r²SCAN, the best at each charge that the defect held. A relaxation stops, often at its first step in the second functional, once it is predicted to gain under 4 meV more in the first or 8 meV in the second, and that gain is counted. One that runs out of steps may have up to 50 meV left. The size correction (after Kumagai and Oba) uses a static permittivity of 9.5 to 10.0 by axis. Of two sites it is on the one that is lowest at a charge of +1, by 0.23 eV in PBEsol. Its other charges were started only there, and on another site its levels may differ.", "Only the nearest neighbours are listed, so longer bonds may be left out.", "The remaining notes are on the crystal's structure and ground state.", "r²SCAN puts Cu's and Ag's filled d levels too high, so such a compound's gap is typically 0.6 to 1.1 eV too narrow, and can close."], "structure": {"cell": {"a": 8.221, "b": 8.182, "c": 6.846, "beta": 125.95}, "sites": [["Cu", "4b", 0, 0.2374, 0], ["Mg", "2a", 0.4959, 0, 0.4671], ["Si", "2a", 0.9797, 0, 0.4823], ["Te", "2a", 0.3571, 0, 0.7535], ["Se", "2a", 0.885, 0, 0.7397], ["Se", "4b", 0.3611, 0.2746, 0.2292]], "relaxed_in": "r²SCAN", "starting_structure": "a calculated one from the Open Quantum Materials Database"}, "values": {"host_band_gap_eV": 1.78, "stable_charges": [1, -1], "transition_levels": [{"charges": "+1/-1", "above_valence_band_eV": 1.14, "below_conduction_band_eV": 0.64}]}, "ground_state": {"method": "r²SCAN", "program": "our DFT code", "energy_above_hull_meV_per_atom": 49, "magnetic_order": "none"}, "notes_on_the_results": {"notes": ["VASP then ran HSE06 on three of the defect's structures and on the perfect cell, with the atoms held. Those are the states that were stable in r²SCAN or might become so, and the hybrid hasn't tested any other charge. The valence-band top is the perfect cell's highest level, moved by r²SCAN's step from its k-point to the true top, and the gap of 1.8 eV is HSE06's by our DFT code. These values leave out spin–orbit coupling, which narrows the ground state's gap by 0.04 eV.", "As the Fermi level rises through the gap, the defect's charge goes from +1 to −1. (+1/−1) lies 1.14 eV above the valence-band top and 0.64 eV below the conduction-band bottom. It takes more than one electron at once (negative U), and there the charge 0 lies 0.56 eV higher.", "Counting from the valence-band top, the study from r²SCAN's energies, in the same gap, has (+1/−1) at 1.08 eV.", "At a charge of +1, it has 1 Si at 1.72 Å and 1 Mg at 2.05 Å, where Se had 1 Si at 2.31 Å, 2 Cu at 2.42 Å and 1 Mg at 2.59 Å (of which 2 Cu are now 3.83 Å away), and lies 1.1 Å off the site. At a charge of −1, it has 1 Mg at 1.87 Å and 2 Cu at 2.29 Å, where Se had 1 Si at 2.31 Å, 2 Cu at 2.42 Å and 1 Mg at 2.59 Å (of which 1 Si is now 3.14 Å away), and lies 1.0 Å off the site, and one Mg atom has moved 0.9 Å towards the defect's site."], "on_the_method": {"known_error": "Twenty donors' levels were 0.13 eV from measured ones on average, but the eight deeper than 0.1 eV were 0.3 off and the worst 1.2."}}, "run_times": {"this_property": ["Our DFT code, r²SCAN single point (8 atoms, 60 k-points): 10 s on 4 vCPUs (AMD EPYC).", "Our DFT code, HSE06 single point with band energies (8 atoms, 75 k-points, bands at 4 k-points): 1.7 min on 16 vCPUs (AMD EPYC).", "Our DFT code, r²SCAN single point with band energies (8 atoms, 5×5×5 k-mesh, bands at 4 k-points): 16 s on 4 vCPUs (AMD EPYC).", "Our DFT code, r²SCAN DFPT Γ-point phonons, permittivity and Born charges with their ground state (8 atoms, 128 k-points, 432-point k-mesh for the density and further k-points of its own for the field's response): 2.3 min on 16 vCPUs (AMD EPYC).", "pydefect, finite-size charge corrections, 16 runs: 2 to 4 s each on 4 vCPUs, summing to 43 s.", "Its runs, timed or not, include those on the perfect crystal, and the semilocal search for the defect's structures."]}}